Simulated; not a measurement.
{"formula": "Gd3BiO7", "space_group": "P-1", "property": "surface energy and band edges", "of": {"face": "(0 1 0)", "terminations": ["3 O, with Gd at 0.69 Å beneath it as cut", "O, with O at 1.45 Å and 2 O at 1.58 Å beneath it as cut"]}, "method": {"name": "r²SCAN on a slab, with HSE06 for the band edges that are marked so", "program": "dft", "known_error": "Magnets with a gap are untested, and on ten faces of other crystals ionisation energies were on average 0.8 eV too low in r²SCAN and 0.4 eV off in HSE06, and up to 1.7 and 1.1 too low."}, "notes": ["The slab was started in the crystal's magnetic order, and no other was tried at the face.", "The band edges are the crystal's own, and leave out the face's states in the gap, which either side may hold.", "The moments are sizes, for each element's outermost atoms, however deep those lie. Each is within a sphere whose radius is about 0.4 of its atom's shortest bond, so a change in that bond at the face changes the value by that alone.", "The cut parts a slightly buckled plane of atoms, and a face that ends in the whole plane can have very different values.", "The cut breaks 15.7 Gd–O (2.24 to 2.81 Å) and 2.0 Bi–O (2.15 Å) bonds per nm², for the two new faces together.", "The slab's two sides differ, so its energy and stress are their means, and any pair of numbers is in the order of the terminations.", "The slab's atoms weren't shaken in DFT, so any distortion that orders the orbitals at the face may have been missed. In our tests with a U on six faces whose ions have a choice of orbitals, shaking lowered two surface energies, by 12 and 23%.", "The slab is bare and stoichiometric. A learned potential (PET-OMat, with Tb for Gd) chose its cut and starting positions, from which r²SCAN relaxed it, with its middle held. A reconstruction may have been missed.", "The remaining notes are on the crystal's structure and ground state.", "The gap in r²SCAN is typically 20 to 30% too narrow, by our tests.", "r²SCAN can choose the wrong magnetic order, or give one to a crystal that really has none."], "caution": "Some of these results are doubtful; see the notes after them.", "structure": {"cell": {"a": 6.574, "b": 6.568, "c": 7.737, "alpha": 73.08, "beta": 89.76, "gamma": 81.45}, "sites": [["Gd", "2i", 0.2626, 0.4791, 0.3855], ["Gd", "2i", 0.269, 0.4638, 0.8825], ["Gd", "2i", 0.4616, 0.9953, 0.252], ["Bi", "1a", 0, 0, 0], ["Bi", "1b", 0, 0, 0.5], ["O", "2i", 0.0691, 0.6571, 0.619], ["O", "2i", 0.0745, 0.6729, 0.0391], ["O", "2i", 0.1161, 0.9063, 0.2742], ["O", "2i", 0.294, 0.0714, 0.514], ["O", "2i", 0.2974, 0.0744, 0.9522], ["O", "2i", 0.4427, 0.3541, 0.1672], ["O", "2i", 0.4532, 0.3631, 0.6545]], "relaxed_in": "r²SCAN", "starting_structure": "a guess, made by putting other elements into another crystal's structure, and relaxing or resizing it with learned potentials", "slab": {"atoms": 66, "thickness_A": 18.6, "surface_cell": {"a": 6.57, "b": 7.74, "gamma": 90.2}}}, "values": {"mean_surface_energy_J_per_m2": 1.0, "ionisation_energy_eV": [6.05, 6.07], "electron_affinity_eV": [4.18, 4.2], "ionisation_energy_hse06_eV": [6.83, 6.75], "electron_affinity_hse06_eV": [3.95, 3.87], "filled_surface_states_above_valence_top_eV": 0.25, "empty_surface_states_below_conduction_bottom_eV": 0.87, "mean_tensile_surface_stress_averaged_over_directions_N_per_m": 1.8, "outer_atoms_move_out_from_slab_middle_A": [{"O": {"least": -0.4, "greatest": 0.0}}, {"O": -1.05}], "moment_within_spheres_of_topmost_atoms_μB": [{"Gd": 6.81}, {"Gd": 6.81}], "their_moment_within_spheres_in_the_crystal_μB": [{"Gd": 6.87}, {"Gd": 6.83}]}, "ground_state": {"method": "r²SCAN", "program": "dft", "energy_above_hull_meV_per_atom": 0, "magnetic_order": "antiferromagnetic", "kind_of_order_is_decided_in_this_method": false}, "notes_on_the_results": {"notes": ["Those differ slightly, which adds to the error of any difference between the runs, and can by itself fail a check.", "Relaxing forms new Bi–O bonds of 2.24 Å in place of severed ones.", "It moves O atoms by up to 2.0 Å, so the values are of a face that has rearranged, and may no longer end as it was cut.", "The values leave out spin–orbit coupling, which takes the crystal's gap from 1.87 to 1.88 eV, and can move both band edges.", "The remaining notes are on the crystal's structure and ground state.", "An estimate puts this formula's other structure higher. It rests on a stored DFT result in the DFT code's r²SCAN+rVV10, shifted by a fit to the scale of the DFT code's r²SCAN. Only the shift depends on a structure that a learned potential relaxed.", "The magnetic order is undecided, since the lowest states are too close to rank with confidence."]}, "run_times": {"this_property": ["The learned potential PET-OMat, first guess at the structure, which DFT may not use (22 atoms): 9 s on 4 vCPUs (AMD EPYC).", "The learned potential PET-OMat, screening and relaxations of candidate slabs, 4 runs: from 2.8 min (at most 96 atoms, 1 face) to 9.5 min (at most 96 atoms, 15 faces) on 16 vCPUs, summing to 21 min.", "r²SCAN relaxation in a fixed cell, 6 runs (spin-polarised, cell with vacuum): from 1.8 min (44 atoms, 9 k-points, 6 steps) to 7.3 min (132 atoms, 4 k-points, 10 steps) on 16 vCPUs (AMD EPYC), summing to 30 min.", "r²SCAN single point, 17 runs (spin-polarised): from 26 s (22 atoms, 48 k-points) to 7.6 min (66 atoms, 16 k-points, cell with vacuum) on 16 vCPUs (AMD EPYC), summing to 44 min.", "r²SCAN single point (66 atoms, 81 k-points, spin-polarised, cell with vacuum): 16 min on 32 vCPUs (AMD EPYC).", "r²SCAN single point with band energies, 4 runs (spin-polarised): from 16 s (22 atoms, 24 k-points, bands at 1 k-point) to 13 min (132 atoms, 9 k-points, bands at 17 k-points, cell with vacuum) on 16 vCPUs (AMD EPYC), summing to 32 min.", "HSE06 single point with band energies (22 atoms, 24 k-points, bands at 1 k-point, spin-polarised): 74 s on 16 vCPUs (AMD EPYC).", "HSE06 single point (88 atoms, 2 k-points, spin-polarised, cell with vacuum): 73 min on 32 vCPUs (AMD EPYC).", "HSE06 single point (44 atoms, 9 k-points, spin-polarised, cell with vacuum): 81 min on 16 vCPUs (AMD EPYC).", "HSE06 single point (88 atoms, 4 k-points, spin-polarised, cell with vacuum): 9.7 min on 16 vCPUs (AMD EPYC).", "Together these used 106 vCPU-hours.", "These runs were for 4 cuts of its faces together."]}}